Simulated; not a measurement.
{"reaction": "Sn(OMe)4 + H2O → Sn(OH)(OMe)3 + MeOH", "what": "Exchange of OMe in tetramethoxotin with H2O, in the gas", "ligands": {"OMe": "methoxo", "OH": "hydroxo"}, "about": "Each species is calculated as one uncharged molecule in vacuum, in its lowest form found, whatever its form in a real solid, liquid or vapour. Molecules are chosen to fill series, and some have never been made.", "series": ["Exchange of OMe in M(OMe)4 with H2O, in the gas", "Exchange of X in SnX4 with H2O, in the gas", "Exchange of OMe in Sn(OMe)4 with a co-reactant, in the gas"], "method": {"program": "The DFT code, in Gaussian basis sets, with all electrons and scalar relativity (X2C).", "structures": "Shapes, conformers and spins were searched with the learned potential OrbMol-v2. The lowest few of each spin were then relaxed in PBE0-D3(BJ), which also gave the harmonic vibrations. That used x2c-TZVPPall on C and H, and the energies' basis on other atoms.", "energies": "Single points on those structures, each with a search for lower electronic states, in x2c-TZVPPall (quadruple zeta from K on) with added diffuse functions, and with no counterpoise correction. Open shells are unrestricted, and so is a singlet where that lowers it. Each species has the spin that is lowest in ωB97M-V, which is the main method. ωB97M(2) is a double hybrid.", "CCSD(T)": "On restricted Hartree–Fock orbitals, in x2c-TZVPPall, plus MP2's change on going to x2c-QZVPPall with added diffuse functions. Hf to Hg instead have cc-pwCVTZ-PP and cc-pwCVQZ-PP, with core potentials. The valence is correlated, with any shells just under it, and the rest is frozen. It isn't extrapolated to a complete basis.", "thermal_terms": "An ideal gas at 1 bar, of rigid rotors with PBE0-D3(BJ)'s unscaled harmonic vibrations. The entropy of modes under about 100 cm⁻¹ is damped by Grimme's formula. Only one conformer counts, so entropies and free energies of floppy molecules are rough. All the methods share these terms, and the spin–orbit shift.", "charges_and_bond_orders": "Intrinsic charges and spin populations come from the DFT code's own form of intrinsic atomic orbitals, and bond orders are Wiberg–Mayer indices in similar orbitals.", "spin_orbit_coupling": "Its shift is that of self-consistent two-component PBE0, in a triple-zeta basis with spin–orbit core potentials on heavy atoms. A light degenerate radical has its first-order lowering instead, and a free F, Cl or Br atom has its hydride's shift plus that lowering (an atom's from the DFT code's built-in PBE atom)."}, "check_against_measurements": "This reaction counts as unchecked, as the check had too few cases like it. On 30 measured exchange enthalpies (nearly all the mean, per ligand, of replacing all of a centre's halides, methyls or hydrides with HF or water), ωB97M-V is off by a mean of 5 kJ/mol (11%), and passes the marks that were set beforehand.", "check_of_the_search": "Of 139 random reactions that were searched again, with 2.5 times the effort and other random starts, 0 of 263 species and 2 of 32 saddles came out over 4 kJ/mol lower. The largest fall in a barrier was 41 kJ/mol (13%). The reaction enthalpies moved by a mean of 0.1 kJ/mol (0.04%). That leaves out 1 whose repeat hadn't ended.", "products_less_reactants": {"enthalpy_at_298_K_kJ_per_mol": {"ωB97M-V": -2.1, "PBE0-D3(BJ)": -2.3, "r²SCAN-D4": -2.0, "ωB97M(2)": -1.1, "CCSD(T)": 0.6}, "agreement": "The 5 values leave its sign open, as at least one is within 4 kJ/mol of zero. They span 3 kJ/mol.", "its_parts_kJ_per_mol": {"ωB97M-V electronic energy": -3.2, "spin–orbit shift": 0.0, "PBE0-D3(BJ) zero-point energy": 4.1, "heating to 298 K": -3.0}, "PBE0-D3(BJ)_entropy_at_298_K_J_per_mol_K": 27, "ωB97M-V_Gibbs_energy_at_1_bar_kJ_per_mol": {"298 K": -10, "500 K": -17, "700 K": -25}, "D3(BJ)_dispersion's_part_of_PBE0's_value_kJ_per_mol": 3.5}, "barrier": {"path": "One step, in the reactant's spin, in which one molecule of the co-reactant binds to the centre, and passes a hydrogen to the leaving ligand's donor atom. No other mechanism was searched, and one may be faster. Any complex of the two reactants isn't calculated here. Where a Lewis acid meets a base such as NH3 or H2O, the barrier from their complex can be higher by 100 kJ/mol or more.", "search": "It's the lowest found in 40 tries with the learned potential OrbMol-v2, refined in PBE0-D3(BJ). Only the potential's own saddle, which lies close by, was followed downhill to both sides.", "check_against_measurements": "This kind of step is unchecked, as the check had no such case. A check on 9 measured activation energies (of β-hydride elimination from alkyls of B, Al and Ga, and of the decay of SiH4, Si2H6 and GeH4) missed its marks, as only 5 gave a saddle in PBE0. With ωB97M-V added for such saddles, 9 of the same cases give one, and ωB97M-V is off by a mean of 10 kJ/mol (6.3%), and most on Si2H6, whose saddle lies under its products. Its changes between like molecules are 83% off, and too few are clear for a verdict.", "notes": ["The saddle lies below the separate reactants, which first bind to each other.", "In enthalpy the saddle lies below the separate products, so parting those takes more than this barrier."], "from_the_separate_reactants_to_the_saddle_without_tunnelling": {"enthalpy_at_298_K_kJ_per_mol": {"ωB97M-V": -16.4, "PBE0-D3(BJ)": -19.9, "r²SCAN-D4": -31.2, "ωB97M(2)": -13.5, "CCSD(T)": -11.8}, "agreement": "The 5 values agree on its sign. They span 19 kJ/mol, or 119% of ωB97M-V's.", "its_parts_kJ_per_mol": {"ωB97M-V electronic energy": -12.0, "spin–orbit shift": 0.1, "PBE0-D3(BJ) zero-point energy": 2.4, "heating to 298 K": -7.0}, "PBE0-D3(BJ)_entropy_at_298_K_J_per_mol_K": -162, "ωB97M-V_Gibbs_energy_at_1_bar_kJ_per_mol": {"298 K": 32, "500 K": 64, "700 K": 95}, "D3(BJ)_dispersion's_part_of_PBE0's_value_kJ_per_mol": -9.5}, "saddle_in_PBE0-D3(BJ)": {"imaginary_wavenumber_cm⁻¹": 906, "breaking": [{"bond": "O–H", "length_Å": 1.244, "order": 0.39}, {"bond": "Sn–O", "length_Å": 2.101, "order": 0.44}], "forming": [{"bond": "O–H", "length_Å": 1.177, "order": 0.44}, {"bond": "Sn–O", "length_Å": 2.15, "order": 0.41}], "moving_hydrogen's_intrinsic_charge_e": 0.38, "centre's_intrinsic_charge_e": 1.84, "atoms_Å": "Sn 0.000 0.000 0.000; C -2.041 -0.840 1.949; O -0.693 -0.462 1.771; H -2.188 -1.906 1.744; H -2.311 -0.655 2.991; H -2.726 -0.270 1.312; C -2.181 -0.884 -1.772; O -1.585 0.223 -1.138; H -1.452 -1.504 -2.304; H -2.720 -1.524 -1.062; H -2.907 -0.507 -2.498; C 2.067 -2.034 -0.580; O 0.943 -1.335 -1.066; H 2.827 -1.365 -0.165; H 2.506 -2.580 -1.418; H 1.792 -2.760 0.193; C 0.514 2.738 -1.482; O 0.410 2.045 -0.252; H 1.380 2.401 -2.058; H -0.392 2.561 -2.063; H 0.610 3.806 -1.281; O 1.775 0.707 0.987; H 1.323 1.714 0.413; H 1.667 0.715 1.941"}}, "rates": {"method": "Transition-state theory for this one path, with no tunnelling or recrossing, for a free precursor molecule in 100 Pa of the co-reactant. It's capped where the step or its reverse would outrun the collisions of hard spheres 5 Å across. Where the two bind by over about 90 kJ/mol, most of the precursor can be held as their complex, and reacts more slowly than this. It's the forward rate alone, in the high-pressure limit, so a small molecule at a reactor's pressure can be far slower, and a surface far faster. The rates aren't checked against measurements, and an error of 10 kJ/mol changes one 8-fold at 300 °C. The methods share their entropies, whose error can be tenfold too, and isn't in the spread.", "200 °C": {"log10_of_the_rate_per_s": {"ωB97M-V": 3.4, "PBE0-D3(BJ)": 3.8, "r²SCAN-D4": 5.0, "ωB97M(2)": 3.1, "CCSD(T)": 2.9}, "spread_across_methods_in_powers_of_ten": 2.2, "in_ωB97M-V": {"set_by": "the saddle", "ΔH_kJ_per_mol": -17, "log10_of_the_prefactor_of_exp(−ΔH/RT)_per_s": 1.6}}, "300 °C": {"log10_of_the_rate_per_s": {"ωB97M-V": 3.2, "PBE0-D3(BJ)": 3.5, "r²SCAN-D4": 4.6, "ωB97M(2)": 2.9, "CCSD(T)": 2.8}, "spread_across_methods_in_powers_of_ten": 1.8, "in_ωB97M-V": {"set_by": "the saddle", "ΔH_kJ_per_mol": -16, "log10_of_the_prefactor_of_exp(−ΔH/RT)_per_s": 1.7}}, "400 °C": {"log10_of_the_rate_per_s": {"ωB97M-V": 3.1, "PBE0-D3(BJ)": 3.4, "r²SCAN-D4": 4.2, "ωB97M(2)": 2.9, "CCSD(T)": 2.7}, "spread_across_methods_in_powers_of_ten": 1.5, "in_ωB97M-V": {"set_by": "the saddle", "ΔH_kJ_per_mol": -16, "log10_of_the_prefactor_of_exp(−ΔH/RT)_per_s": 1.9}}}, "species": [{"species": "Sn(OMe)4", "name": "tetramethoxotin", "formula": "C4H12O4Sn", "spin": "singlet", "starts_relaxed": {"by the learned potential": 32, "by DFT, until clearly higher": 3}, "in_PBE0-D3(BJ)": {"bonds_to_the_centre": [{"ligand": "OMe", "count": 4, "distances_Å": {"Sn–O": 1.945}, "bond_order": 0.73, "relaxed_force_constant_N_per_m": 335, "ligand's_intrinsic_charge_e": -0.47}], "angles_degrees": {"O–Sn–O": [106, 107, 116]}, "centre's_charge_e": {"intrinsic": 1.86, "Bader": 2.47}, "dipole_moment_D": 0.05, "highest_filled_level_eV": -7.98, "orbital_gap_eV": 6.52, "zero_point_energy_kJ_per_mol": 436.4, "entropy_at_298_K_J_per_mol_K": 518, "strongest_harmonic_infrared_bands_[cm⁻¹,km/mol]": [[582, 151], [1099, 891], [3011, 308], [3076, 120], [3103, 100]], "atoms_Å": "Sn 0.000 0.000 0.000; C -1.207 -0.111 2.669; O -0.446 -0.816 1.708; H -1.208 -0.703 3.587; H -0.783 0.872 2.894; H -2.246 0.023 2.348; C -1.824 -1.088 -2.020; O -1.445 0.068 -1.300; H -0.976 -1.560 -2.526; H -2.300 -1.834 -1.373; H -2.549 -0.782 -2.777; C 2.430 -1.641 0.018; O 1.400 -1.098 -0.785; H 3.112 -0.867 0.385; H 3.003 -2.332 -0.605; H 2.038 -2.195 0.876; C 0.549 2.802 -0.664; O 0.484 1.846 0.376; H 1.408 2.630 -1.322; H -0.359 2.816 -1.274; H 0.667 3.785 -0.201"}}, {"species": "H2O", "name": "water", "formula": "H2O", "smiles": "O", "spin": "singlet"}, {"species": "Sn(OH)(OMe)3", "name": "hydroxotrimethoxotin", "formula": "C3H10O4Sn", "spin": "singlet", "starts_relaxed": {"by the learned potential": 32, "by DFT, until clearly higher": 3}, "in_PBE0-D3(BJ)": {"bonds_to_the_centre": [{"ligand": "OH", "count": 1, "distances_Å": {"Sn–O": 1.948}, "bond_order": 0.75, "relaxed_force_constant_N_per_m": 341, "ligand's_intrinsic_charge_e": -0.47}, {"ligand": "OMe", "count": 3, "distances_Å": {"Sn–O": 1.941}, "bond_order": 0.73, "relaxed_force_constant_N_per_m": 338, "ligand's_intrinsic_charge_e": -0.46}], "angles_degrees": {"O–Sn–O": [106, 107, 116]}, "centre's_charge_e": {"intrinsic": 1.86, "Bader": 2.47}, "dipole_moment_D": 0.56, "highest_filled_level_eV": -8.02, "orbital_gap_eV": 6.46, "zero_point_energy_kJ_per_mol": 362.1, "entropy_at_298_K_J_per_mol_K": 496, "strongest_harmonic_infrared_bands_[cm⁻¹,km/mol]": [[206, 97], [584, 165], [641, 96], [1098, 583], [3012, 224]], "atoms_Å": "Sn 0.000 0.000 0.000; O 1.559 -0.147 1.159; H 1.719 -1.051 1.436; C 0.802 1.281 -2.511; O 0.372 0.078 -1.904; H 0.745 1.142 -3.593; H 0.172 2.133 -2.239; H 1.839 1.517 -2.251; C -2.100 -1.968 -0.557; O -1.042 -1.612 0.311; H -1.783 -2.006 -1.604; H -2.446 -2.962 -0.266; H -2.945 -1.275 -0.476; C -1.035 2.097 1.772; O -0.887 1.678 0.430; H -1.428 3.116 1.758; H -1.744 1.467 2.320; H -0.084 2.102 2.313"}}, {"species": "MeOH", "name": "methanol", "formula": "CH4O", "smiles": "CO", "spin": "singlet"}], "run_times": ["search over shapes, conformers and spins, with the learned potential OrbMol-v2, 4 runs (3 to 21 atoms): 13 to 147 s each on 4 vCPUs (AMD EPYC).", "PBE0-D3(BJ) relaxations and vibrations, in the DFT code, 2 runs (18 to 21 atoms): 310 to 395 s each on 8 vCPUs (AMD EPYC).", "single points in four functionals, with PBE0's charges and bond orders, in the DFT code, 3 runs (18 to 24 atoms): 122 to 189 s each on 8 vCPUs (AMD EPYC).", "PBE0-D3(BJ) relaxations and vibrations, in the DFT code, 2 runs (3 to 6 atoms): 7 to 16 s each on 4 vCPUs (AMD EPYC).", "single points in four functionals, with PBE0's charges and bond orders, in the DFT code, 2 runs (3 to 6 atoms): 13 to 20 s each on 4 vCPUs (AMD EPYC).", "PBE0 single points without and with spin–orbit coupling, in the DFT code, 3 runs (18 to 24 atoms): 16 to 23 s each on 8 vCPUs (AMD EPYC).", "CCSD(T) in a triple-zeta basis, and MP2 in a quadruple-zeta one, in the DFT code (21 atoms): 685 s on 32 vCPUs (AMD EPYC).", "PBE0 single points without and with spin–orbit coupling, in the DFT code, 2 runs (3 to 6 atoms): 3 to 7 s each on 4 vCPUs (AMD EPYC).", "CCSD(T) in a triple-zeta basis, and MP2 in a quadruple-zeta one, in the DFT code, 2 runs (3 to 6 atoms): 3 to 5 s each on 4 vCPUs (AMD EPYC).", "CCSD(T) in a triple-zeta basis, and MP2 in a quadruple-zeta one, in the DFT code (18 atoms): 473 s on 16 vCPUs (AMD EPYC).", "search for the saddle point, with the learned potential OrbMol-v2 (24 atoms): 675 s on 4 vCPUs (AMD EPYC).", "PBE0-D3(BJ) saddle search and vibrations, in the DFT code (24 atoms): 264 s on 8 vCPUs (AMD EPYC).", "CCSD(T) in a triple-zeta basis, and MP2 in a quadruple-zeta one, in the DFT code (24 atoms): 31 s on one H200."]}